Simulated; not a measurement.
{"formula": "Y2Zr2S7", "space_group": "Imm2", "property": "effective masses", "method": {"name": "r²SCAN without spin–orbit coupling or phonons, as the bare bands' conductivity masses, averaged over each edge's carriers at 300 K", "program": "The DFT code and BoltzTraP2 26.3.1"}, "notes": ["A carrier's mass is the harmonic mean over directions.", "The distance to the next band is the least at one k-point, among the states within 0.1 eV of the edge.", "Coordinates of k are in the reciprocal axes of the conventional cell."], "caution": "Some of these results are doubtful; see the notes after them.", "structure": {"cell": {"a": 3.802, "b": 13.736, "c": 8.365}, "sites": [["Y", "4d", 0, 0.2325, 0], ["Zr", "2a", 0, 0, 0.2576], ["Zr", "2b", 0, 0.5, 0.204], ["S", "2a", 0, 0, 0.926], ["S", "4d", 0, 0.1035, 0.5236], ["S", "4d", 0, 0.319, 0.2962], ["S", "4d", 0, 0.3725, 0.7082]], "relaxed_in": "r²SCAN", "starting_structure": "a calculated one from the Alexandria database"}, "values": {"electron_mass_mₑ": 0.71, "electron_masses_by_direction_mₑ": {"along a": 0.37, "along c": 1.1, "along b": 1.6}, "electron_density_of_states_mass_mₑ": 0.84, "effective_density_of_conduction_states_at_300_K_per_cm3": 1.9e+19, "conduction_bottom_at": "zone-boundary point k = (0, 1, 0)", "distance_to_the_next_conduction_band_eV": 1.04, "hole_mass_mₑ": 0.58, "hole_masses_by_direction_mₑ": {"along b": 0.31, "along a": 0.63, "along c": 2.8}, "hole_density_of_states_mass_mₑ": 0.8, "effective_density_of_valence_states_at_300_K_per_cm3": 1.8e+19, "valence_top_at": "Γ", "distance_to_the_next_valence_band_eV": 0.31}, "ground_state": {"method": "r²SCAN", "program": "dft", "energy_above_hull_meV_per_atom": 85, "magnetic_order": "none"}, "notes_on_the_results": {"notes": ["The gap of these bands, 0.16 eV, is well under HSE06's with spin–orbit coupling, 0.58, so their edges may be other states than the real ones, or have other shapes.", "The remaining notes are on the crystal's structure and ground state.", "In r²SCAN, a gap as narrow as this crystal's is often half the real one, or less."], "on_the_method": {"known_error": "These bands' gap is far from HSE06's, which our tests don't cover, and a light band's mass can then be off by a factor of two or more."}}, "run_times": {"this_property": ["r²SCAN single point with band energies (11 atoms, 128 k-points, bands at 48 k-points): 18 s on 4 vCPUs (AMD EPYC).", "r²SCAN single point with band energies, 5 runs (11 atoms, 128 k-points): from 11 s (bands at 257 k-points) to 18 s (bands at 320 k-points) on 16 vCPUs (AMD EPYC), summing to 68 s.", "BoltzTraP2, band interpolation and Boltzmann transport (11 atoms, 3 bands, 694 irreducible k-points): 28 s on 4 vCPUs (AMD EPYC).", "Together these used 21 vCPU-minutes."]}}